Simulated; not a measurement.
{"formula": "CaCu2F9", "space_group": "P321", "property": "phonon spectrum", "method": {"name": "harmonic phonons by finite displacements in r²SCAN", "program": "The DFT code for the forces and phonopy 4.13 for the interpolation, with our own scripts for the force constants and sums", "known_error": "In our tests of r²SCAN on magnetic insulators, mostly with a U, the highest optical frequency at Γ, without any longitudinal shift, was typically 1% from the measured one and at worst 35% (17 crystals), and the entropy, which lacks the spins' part, up to 22% too low (4)."}, "notes": ["The force constants are from frozen waves at 6 distinct wavevectors, on a superlattice that is at least 9 Å across. The softest waves were calculated again with more k-points.", "Its magnetic state has less symmetry than its space group, as has any distortion that comes with it, which can split modes, and where it makes two kinds of one named point, the softer is listed.", "The sums over the modes are given whether or not the crystal survives to each temperature, and leave out anharmonicity, thermal expansion and the spins' part.", "An instability between the calculated wavevectors could be missed, as could a weak one to a uniform strain.", "The Debye temperature is that of a Debye spectrum with the same mean frequency, and can lie far from the usual one, which rests on the sound waves.", "The dispersion's lines are in the reciprocal axes of the conventional cell, and run from Γ up to the wave that doubles the primitive cell. A point with * is interpolated, which is least sure for the lowest branches, and can make a real mode imaginary. On a superlattice under 10 Å across, a low mode with * can be off by half or more, as one was in our test of HfVGe. The moments make some equivalent directions unlike. Each line is only one of those, and its indices don't say which. Here the interpolation may well make the lowest modes too soft. Without the LO–TO splitting, its longitudinal modes may be too low at ζ = 0, and any interpolated point is less sure.", "Wavevectors q are in the reciprocal axes of the conventional cell.", "The remaining notes are on the crystal's structure and ground state.", "r²SCAN can choose the wrong magnetic order, or give one to a crystal that really has none."], "caution": "Some of these results are doubtful; see the notes after them.", "values": {"has_imaginary_modes": false, "highest_frequency_cm-1": 606, "optical_frequencies_at_gamma_cm-1": [85, 90, 119, 123, 130, 156, 165, 171, 187, 203, 211, 218, 221, 236, 263, 277, 285, 296, 297, 299, 317, 323, 327, 341, 347, 356, 401, 498, 511, 541, 550, 573, 600], "frequencies_at_zone_boundary_cm-1": {"M": [41, 63, 73, 89, 105, 107, 124, 139, 149, 149, 160, 165, 198, 206, 208, 223, 244, 267, 277, 281, 288, 290, 301, 304, 324, 351, 354, 356, 359, 425, 501, 506, 549, 554, 572, 576], "A": [44, 51, 84, 87, 96, 105, 115, 116, 148, 154, 156, 193, 203, 216, 224, 224, 257, 265, 279, 287, 301, 301, 307, 311, 312, 327, 349, 349, 349, 406, 504, 506, 546, 553, 558, 606], "L": [48, 67, 76, 94, 98, 115, 120, 131, 141, 163, 170, 185, 187, 208, 218, 228, 246, 256, 277, 279, 286, 294, 302, 324, 329, 333, 347, 360, 381, 388, 504, 508, 545, 556, 570, 577]}, "dispersion_cm-1": {"(ζ, 0, 0)": {"ζ = 0": [0, 0, 0, 85, 90, 119, 123, 130, 156, 165, 171, 187, 203, 211, 218, 221, 236, 263, 277, 285, 296, 297, 299, 317, 323, 327, 341, 347, 356, 401, 498, 511, 541, 550, 573, 600], "ζ = 1/4*": [34, 38, 64, 88, 99, 111, 127, 142, 149, 160, 168, 177, 201, 210, 219, 229, 245, 261, 272, 278, 290, 300, 304, 309, 323, 332, 346, 351, 367, 397, 501, 511, 541, 551, 569, 594], "ζ = 1/2": [48, 69, 77, 81, 109, 118, 133, 143, 150, 152, 157, 163, 202, 212, 222, 229, 241, 261, 273, 282, 285, 291, 305, 312, 323, 347, 349, 356, 374, 393, 504, 510, 545, 555, 562, 584]}, "(ζ, ζ, 0)": {"ζ = 0": [0, 0, 0, 85, 90, 119, 123, 130, 156, 165, 171, 187, 203, 211, 218, 221, 236, 263, 277, 285, 296, 297, 299, 317, 323, 327, 341, 347, 356, 401, 498, 511, 541, 550, 573, 600], "ζ = 1/3*": [46, 63, 66, 101, 113, 114, 132, 133, 139, 152, 168, 178, 189, 207, 218, 222, 253, 264, 275, 279, 289, 290, 305, 312, 327, 341, 349, 355, 362, 410, 503, 505, 545, 558, 573, 574], "ζ = 1/2": [48, 69, 77, 81, 109, 118, 133, 143, 150, 152, 157, 163, 202, 212, 222, 229, 241, 261, 273, 282, 285, 291, 305, 312, 323, 347, 349, 356, 374, 393, 504, 510, 545, 555, 562, 584]}, "(0, 0, ζ)": {"ζ = 0": [0, 0, 0, 85, 90, 119, 123, 130, 156, 165, 171, 187, 203, 211, 218, 221, 236, 263, 277, 285, 296, 297, 299, 317, 323, 327, 341, 347, 356, 401, 498, 511, 541, 550, 573, 600], "ζ = 1/4*": [30, 37, 58, 73, 101, 117, 121, 123, 142, 163, 174, 184, 203, 215, 219, 224, 248, 264, 275, 289, 296, 298, 304, 312, 315, 331, 344, 348, 354, 404, 499, 510, 543, 548, 569, 603], "ζ = 1/2": [44, 51, 84, 87, 96, 105, 115, 116, 148, 154, 156, 193, 203, 216, 224, 224, 257, 265, 279, 287, 301, 301, 307, 311, 312, 327, 349, 349, 349, 406, 504, 506, 546, 553, 558, 606]}}, "density_of_states": {"bin_width_cm-1": 40, "percent_of_modes": [1, 7, 9, 11, 8, 9, 9, 14, 11, 3, 2, 0, 6, 6, 5, 0]}, "mean_frequency_cm-1": 275, "mean_frequency_by_element_cm-1": {"Ca": 204, "Cu": 294, "F": 279}, "debye_temperature_of_the_mean_frequency_K": 527, "widest_gap_cm-1": 73, "branch_groups": [{"branches": 30, "range_cm-1": [0, 425], "kinetic_energy_percent": {"F": 75, "Cu": 15}}, {"branches": 2, "range_cm-1": [498, 512], "kinetic_energy_percent": {"F": 80, "Cu": 19}}, {"branches": 4, "range_cm-1": [536, 606], "kinetic_energy_percent": {"F": 71, "Cu": 29}}], "zero_point_energy_meV_per_atom": 51.1, "vibrational_free_energy_meV_per_atom": {"50 K": 51, "100 K": 48, "200 K": 36, "298 K": 15, "600 K": -90, "1000 K": -286}, "vibrational_entropy_J_per_K_mol_atoms": {"50 K": 2.2, "100 K": 7.1, "200 K": 16.9, "298 K": 24.7, "600 K": 40.6, "1000 K": 52.9}, "isochoric_heat_capacity_J_per_K_mol_atoms": {"50 K": 4.2, "100 K": 10.3, "200 K": 17.9, "298 K": 21.1, "600 K": 23.8, "1000 K": 24.5}, "isochoric_specific_heat_at_298_K_J_per_g_K": 0.747, "mean_on_site_force_constant_N_per_m": {"Ca": 120, "Cu": 439, "F": 112}, "rms_displacement_along_one_axis_at_298_K_Å": null, "rms_displacement_along_one_axis_at_0_K_Å": null, "rms_displacement_by_axis_at_298_K_Å": null}, "structure": {"cell": {"a": 4.911, "c": 7.19}, "sites": [["Ca", "1a", 0, 0, 0], ["Cu", "2d", "1/3", "2/3", 0.3521], ["F", "3f", 0.6365, 0, 0.5], ["F", "6g", 0.0352, 0.365, 0.2032]], "relaxed_in": "r²SCAN", "starting_structure": "a calculated one, made by putting other elements into a structure from the Materials Project or the Crystallography Open Database and relaxing it with the learned potential PET-OMat"}, "ground_state": {"method": "r²SCAN", "program": "dft", "energy_above_hull_meV_per_atom": 77, "magnetic_order": "antiferromagnetic"}, "notes_on_the_results": {"notes": ["With so small a gap the electrons are smeared by 0.15 eV, as a metal's are, which can put some of them across it.", "The band gap in r²SCAN is too small for Born charges, so the LO–TO splitting is left out near Γ, and the top of each band of modes may be too low. So may the highest frequency, and any gap between the bands may be too wide or not be real.", "No mode is imaginary at the wavevectors that were calculated. Between them the interpolation dips to 30i cm⁻¹ in a few modes, which is probably its own error. Calculated directly at q = (0, 1/6, 1/6), where it gave 27i, the lowest mode is 24 cm⁻¹.", "The zone's boundary is listed only where a wave doubles the cell. The softest mode there has 79% of its kinetic energy on F and 13% on Cu. F moves furthest.", "The displacements are unsettled and may be far off, and the sums at 50 to 200 K are less sure than the rest, since they rest on the longest waves, which the interpolation makes too soft.", "The forces are those of its calculated antiferromagnetic order at 0 K.", "The remaining notes are on the crystal's structure and ground state.", "In its magnetic order, a distortion strains the crystal by up to 2.0% and shifts atoms by up to 0.06 Å, which is averaged out in the structure that is given.", "Without a U, the gap in r²SCAN of a compound with moments on an open d shell can be several times too narrow."]}, "run_times": {"this_property": ["r²SCAN single point, 297 runs (spin-polarised): from 28 s (24 atoms, 240 k-points) to 11 min (48 atoms, 288 k-points) on 16 vCPUs, summing to 18 h.", "r²SCAN single point, 16 runs (144 atoms, 36 k-points, spin-polarised): 2.3 to 4.8 min each on 32 vCPUs, summing to 50 min.", "phonopy, phonon spectrum and thermal properties from given force constants (12 atoms): 1 s on 4 vCPUs (AMD EPYC).", "phonopy, phonon density of states from given force constants (12 atoms): 1 s on 4 vCPUs (AMD EPYC).", "phonopy, phonon dispersion from given force constants (12 atoms): 1 s on 4 vCPUs (AMD EPYC).", "Together these used 308 vCPU-hours."]}}